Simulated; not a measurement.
{"material": "amorphous WO₃", "defect": "N in place of O", "method": "These results are calculated by density functional theory, in the hybrid HSE06 unless a key names another functional. The film is modelled by 6 periodic cells, with no surface, which were chosen from 7 for a low energy and a wide gap. First the learned potential PET-MAD-S 1.6 quenched them from the melt at about 70 K/ps, with springs to keep hot anions from pairing. r²SCAN then aged each by keeping whichever of over 100 local disturbances lowered it, and r²SCAN+rVV10 relaxed it to zero stress. Plain r²SCAN then relaxed its atoms once more. Each site is a random O atom of a cell. The film only relaxes about the defect, and isn't melted or annealed with it, so an impurity that was there during growth may be bonded otherwise. Our plane-wave PAW DFT code relaxed each charge at fixed volume and spin, first in r²SCAN (500 eV) from distorted starts and from the neighbouring charges' structures, and then in HSE06 (450 eV) from the best of those, at Γ. Spin–orbit coupling and zero-point motion are left out. Charged cells have Kumagai and Oba's correction, and vertical levels that of Gake et al., both in our own code, with the film's dielectric constants from perturbation theory in r²SCAN, at Γ in one to three of its cells.", "known_error": "In our tests, mostly on vacancies, H and main-group guests in oxides and nitrides, a site's thermodynamic level in HSE06 moved by 0.05 eV in VASP at the same structures (root mean square), by 0.2 in a cell four times as large, and by 0.2 with 60% more starts, which moved a mean of six sites by 0.1. Most hardly moved, and a few by 1 eV or more. Those starts moved HSE06's vertical levels by 0.4 eV, and formation energies in both HSE06 and r²SCAN by 0.2, apart from two sites in Si₃N₄. Where we compared them, HSE06's gaps of such cells lay from about 1.5 eV under measured ones (SiO₂ and AlN) to about 1 over (Nb₂O₅), so whether a level near an edge is in a real film's gap isn't settled.", "check_against_measurements": "In HSE06, eleven vertical levels in amorphous oxides were 0.9 eV from measured absorption, photoemission and detrapping energies (root mean square), which misses our bar of 0.6, though an absorption also has the attraction that these leave out. The error in a change was 1.2 eV, against 2.1 for predicting none. HSE06's thermodynamic levels in two silicate glasses failed against redox potentials in melts: under 80% of pairs were in order, and changes were worse than predicting none. A melt compensates each charge and these cells don't, and the errors follow the defect's charge, by about 1 eV for each unit.", "definitions": "A level is the Fermi level at which two relaxed charges are equal in energy, whatever barrier lies between them. A vertical level keeps the atoms of its first charge, and has no attraction between electron and hole. Each method's edges are its own highest filled and lowest empty levels of the same cell with nothing added. They can be tail states, and they and the film's own traps can lie on the miscoordinated atoms that a fast quench leaves. U is the level at which a charge gains an electron less that at which it loses one. It is given only at sites where every carrier is on or beside the defect, so its mean needn't be the difference of the mean levels. A carrier counts as spread if under about half of it lies in a sphere of 15 atoms' volume. So small a cell can't hold a shallow, hydrogen-like state. A state with no unpaired electron is spin-restricted. Each method has its own state of each charge, which is the lowest that it found, except that one with a spread carrier has to be 0.7 eV lower to count, and one with a carrier trapped elsewhere 0.5 eV. Charges that weren't tried can be lower, as the film itself can trap further carriers. A bond is any contact within 0.45 Å of the covalent radii's sum that no third atom bridges at over 80°. Formation energies have the Fermi level at the method's own valence edge, and exchange atoms with N₂ molecules and O₂ molecules. They leave out what the glass itself gained, where undoing the defect shows a gain. An atom's spin or share is that in its Voronoi cell.", "charges_tried": ["+1", "0", "−1"], "site": "6 of 6", "place_angstrom": [9.64, 12.09, 12.38], "bonds_of_the_O_that_was_there_in_r2scan": "W at 1.89, W at 1.90 Å", "the_host_cells_atoms_by_number_of_bonds_in_r2scan": {"O": {"1": 21, "2": 57, "3": 3}, "W": {"4": 4, "5": 10, "6": 13}}, "structure_before_relaxing_made_from_the_r2scan_host": {"lattice_angstrom": [[12.818, -0.626, 0.386], [-0.634, 13.418, -0.146], [0.397, -0.143, 13.068]], "positions_angstrom": {"O1": [1.51, 5.16, 4.54], "O2": [4.55, 10.48, 3.05], "O3": [9.74, 9.79, 2.03], "O4": [10.99, 12.22, 1.37], "O5": [0.11, 6.34, 6.6], "O6": [12.67, 10.28, 1.4], "O7": [3.08, 13.55, 7.87], "O8": [0.74, 8.16, 2.77], "O9": [7.07, 10.0, 2.17], "O10": [1.46, 9.26, 10.87], "O11": [0.06, 8.62, 5.39], "O12": [5.07, 10.85, 0.42], "O13": [7.03, 4.53, 1.47], "O14": [9.37, 3.43, 2.21], "O15": [4.3, 1.3, 5.7], "O16": [1.73, 8.74, 7.62], "O17": [1.25, 0.39, 7.02], "O18": [3.68, 3.66, 4.48], "O19": [5.0, 13.12, 2.47], "O20": [11.99, 0.79, 12.95], "O21": [4.02, 8.7, 11.58], "O22": [7.78, 6.25, 3.57], "O23": [12.68, 12.21, 3.57], "O24": [4.4, 11.35, 11.08], "O25": [12.05, 1.22, 8.35], "O26": [1.98, 10.83, 3.9], "O27": [2.11, 11.34, 6.67], "O28": [3.83, 9.26, 5.94], "O29": [6.47, 2.17, 0.2], "O30": [-1.19, 9.17, 7.66], "O31": [0.16, 3.59, 6.24], "O32": [1.64, 0.34, 9.79], "O33": [12.13, 8.07, 13.01], "O34": [10.97, 7.43, 2.47], "O35": [5.68, 8.25, 3.86], "O36": [4.65, 11.35, 7.49], "O37": [1.65, 1.95, 4.9], "O38": [4.26, 2.11, 2.54], "O39": [10.07, 9.41, 12.48], "O40": [11.84, 9.55, 3.78], "O41": [2.25, 11.33, 9.26], "O42": [6.48, 0.33, 7.08], "O43": [8.61, 3.79, -0.59], "O44": [3.12, 0.14, 3.64], "O45": [8.27, 9.63, 4.52], "O46": [7.62, 7.46, 6.26], "O47": [11.5, 10.67, 6.2], "O48": [10.76, 1.0, 2.56], "O49": [3.85, 9.32, 8.99], "O50": [3.88, 8.53, 1.45], "O51": [2.83, 11.77, 1.5], "O52": [11.77, -0.79, 10.61], "O53": [11.85, 0.47, 5.69], "O54": [2.2, 6.17, 1.03], "O55": [5.01, 5.5, 3.34], "O56": [4.21, 12.28, 4.95], "O57": [10.28, 10.19, 9.89], "O58": [10.66, 4.45, 6.4], "O59": [8.38, 12.39, 1.83], "O60": [3.65, 6.07, 6.01], "O61": [10.01, 11.61, 3.8], "O62": [8.9, 14.14, 9.65], "O63": [2.97, 7.12, 3.47], "O64": [6.19, 7.43, 1.42], "O65": [2.41, 10.97, 12.31], "O66": [12.0, 5.85, 4.47], "O67": [-0.27, 11.7, 8.21], "O68": [11.75, 3.27, 4.19], "O69": [9.22, 2.01, 4.72], "O70": [12.84, 6.61, 9.52], "O71": [7.07, 1.95, 2.59], "O72": [10.3, 7.69, 5.16], "O73": [7.84, -1.38, 4.37], "O74": [8.83, 7.29, 0.8], "O75": [4.69, 13.44, 13.09], "O76": [9.98, 12.03, 7.99], "O77": [1.44, 8.76, 0.42], "O78": [9.42, 1.2, 13.67], "O79": [9.31, 9.51, 7.31], "O80": [12.42, 10.51, 11.88], "W81": [10.42, 0.08, 0.76], "W82": [8.84, 8.55, 5.81], "W83": [10.17, 8.3, 1.12], "W84": [11.03, 10.37, 7.79], "W85": [3.24, 5.53, 4.47], "W86": [8.04, 2.96, 0.77], "W87": [10.68, 10.76, 11.52], "W88": [5.53, 9.05, 2.37], "W89": [1.42, 12.69, 8.39], "W90": [2.29, 7.68, 1.8], "W91": [10.35, 13.43, 9.11], "W92": [3.25, 9.88, 10.64], "W93": [4.38, 12.97, 6.67], "W94": [8.23, 11.22, 3.16], "W95": [5.67, 1.24, 1.8], "W96": [0.79, 9.82, 12.6], "W97": [4.19, 11.71, 12.94], "W98": [12.21, 4.47, 5.7], "W99": [10.27, 2.46, 3.47], "W100": [3.35, 1.84, 4.35], "W101": [12.07, 7.75, 4.24], "W102": [3.25, 11.8, 3.35], "W103": [0.23, 1.73, 6.3], "W104": [11.56, 11.19, 2.84], "W105": [6.52, 5.95, 2.47], "W106": [3.18, 10.04, 7.29], "W107": [0.15, 7.91, 7.59], "N108": [9.64, 12.09, 12.38]}}, "gap_in_hse06_ev": 3.77, "gap_in_r2scan_ev": 2.73, "levels": [{"charges": "+1/0", "above_valence_edge_in_hse06_ev": 2.35, "below_conduction_edge_in_hse06_ev": 1.42, "above_valence_edge_in_r2scan_ev": 1.4}, {"charges": "0/−1", "above_valence_edge_in_hse06_ev": 1.98, "below_conduction_edge_in_hse06_ev": 1.78, "above_valence_edge_in_r2scan_ev": 1.26}, {"charges": "+1/−1", "above_valence_edge_in_hse06_ev": 2.17, "below_conduction_edge_in_hse06_ev": 1.6, "above_valence_edge_in_r2scan_ev": 1.33}], "vertical_levels": [{"from_charge": "0", "to_charge": "+1", "above_valence_edge_in_hse06_ev": -0.15, "below_conduction_edge_in_hse06_ev": 3.91, "notes_on_hse06": ["Here it lies within the valence band."]}, {"from_charge": "0", "to_charge": "−1", "above_valence_edge_in_hse06_ev": 3.41, "below_conduction_edge_in_hse06_ev": 0.35}, {"from_charge": "−1", "to_charge": "0", "above_valence_edge_in_hse06_ev": 0.77, "below_conduction_edge_in_hse06_ev": 3.0}], "u_by_charge_in_hse06_ev": {"0": -0.37}, "states_in_hse06": [{"charge": "+1", "unpaired_electrons": 0, "carriers": "on or beside the defect", "lowest_of_the_charges_tried_at_fermi_levels": "below 2.17 eV", "formation_energy_in_hse06_ev": 2.14, "formation_energy_in_r2scan_ev": 2.98, "correction_included_in_hse06_ev": 0.04, "bonds_of_the_added_N": "O at 1.42, W at 1.97, W at 2.07 Å", "new_bonds_between_anions": ["O52–N108 at 1.42 Å"], "unpaired_electrons_tried_in_either_method": [0, 2], "starts": {"HSE06": 1, "r²SCAN": 10}, "largest_force_ev_per_angstrom": 0.016, "relaxed_positions_of_atoms_that_moved_over_0.15_angstrom": {"O4": [11.18, 12.29, 1.27], "O12": [5.06, 11.0, 0.32], "O20": [12.17, 1.04, 13.03], "O39": [9.92, 9.38, 12.48], "O45": [8.3, 9.81, 4.41], "O46": [7.61, 7.69, 6.16], "O47": [11.55, 10.81, 6.22], "O52": [11.34, -0.42, 10.87], "O59": [8.62, 12.17, 1.36], "O61": [10.07, 11.63, 3.57], "O62": [8.63, 14.34, 9.16], "O67": [-0.33, 11.82, 8.27], "O70": [12.7, 6.72, 9.54], "O72": [10.28, 7.84, 5.11], "O73": [7.98, -1.2, 3.89], "O79": [9.32, 9.68, 7.23], "O80": [12.41, 10.36, 11.8], "W81": [10.65, 0.19, 0.73], "W82": [8.84, 8.75, 5.72], "W87": [10.68, 10.57, 11.5], "W91": [10.12, 13.59, 9.06], "W94": [8.33, 11.2, 2.84], "N108": [10.13, 12.42, 11.89]}}, {"charge": "0", "unpaired_electrons": 1, "carriers": "on or beside the defect", "formation_energy_in_hse06_ev": 4.48, "formation_energy_in_r2scan_ev": 4.38, "bonds_of_the_added_N": "W at 1.93, W at 1.96 Å", "atoms_with_most_spin": [{"atom": "N108", "spin": 0.79}, {"atom": "O20", "spin": 0.12, "from_the_added_atom_angstrom": 2.7, "bonds": "W at 1.69 Å"}], "unpaired_electrons_tried_in_either_method": [1], "starts": {"HSE06": 1, "r²SCAN": 13}, "largest_force_ev_per_angstrom": 0.039, "relaxed_positions_of_atoms_that_moved_over_0.15_angstrom": {"O12": [5.09, 11.04, 0.34], "O59": [8.44, 12.28, 1.75], "O62": [8.79, 14.11, 9.51], "O75": [4.56, 13.57, 13.09]}}, {"charge": "−1", "unpaired_electrons": 0, "lowest_of_the_charges_tried_at_fermi_levels": "above 2.17 eV", "formation_energy_in_hse06_ev": 6.47, "formation_energy_in_r2scan_ev": 5.65, "correction_included_in_hse06_ev": 0.01, "bonds_of_the_added_N": "W at 1.84, W at 1.84 Å", "unpaired_electrons_tried_in_either_method": [0, 2], "starts": {"HSE06": 1, "r²SCAN": 8}, "largest_force_ev_per_angstrom": 0.023, "relaxed_positions_of_atoms_that_moved_over_0.15_angstrom": {"O12": [5.1, 11.02, 0.35], "O22": [7.73, 6.07, 3.62], "O39": [10.13, 9.26, 12.44], "O54": [2.23, 6.26, 0.88], "O75": [4.56, 13.55, 13.08]}}]}